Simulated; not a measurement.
{"formula": "Sr2VWO6", "space_group": "C2/m", "property": "a calculation that gave no result", "of": {"calculation": "the spins' linear response", "settings": {"transition": "Néel", "functional": "r2SCAN"}}, "method": {"name": "the spins' linear response, for the crystal as relaxed in r²SCAN+U (U = 1 eV on V and 3 eV on W)", "program": "dft"}, "notes": ["The remaining notes are on the crystal's structure and ground state.", "The crystal's structure is within 0.1 Å of space group I4/m.", "The gap in r²SCAN+U may be too narrow, but a U on Mo or W can also open a gap in a crystal that is really a metal.", "The magnetic orders were compared without spin–orbit coupling, which is strong on W, and can change which is lowest.", "r²SCAN+U can choose the wrong magnetic order, or give one to a crystal that really has none.", "With a U, an order of the d orbitals can distort a crystal far more than it really does."], "caution": "The crystal's structure or ground state is in some doubt; see the notes after the results.", "structure": {"cell": {"a": 7.858, "b": 7.977, "c": 5.552, "beta": 134.95}, "sites": [["Sr", "4g", 0, 0.2488, 0], ["V", "2c", 0, 0, 0.5], ["W", "2d", 0, 0.5, 0.5], ["O", "4h", 0, 0.2497, 0.5], ["O", "4i", 0.2186, 0, 0.998], ["O", "4i", 0.2885, 0, 0.5591]], "relaxed_in": "r²SCAN+U (U = 1 eV on V and 3 eV on W)", "starting_structure": "a calculated one from the Alexandria database"}, "ground_state": {"method": "r²SCAN+U", "program": "dft", "energy_above_hull_meV_per_atom": 0, "magnetic_order": "antiferromagnetic"}, "notes_on_the_results": {"notes": ["The calculation in r²SCAN gave no ordering temperature. The response leaves out the U with which the crystal was relaxed. In this calculation its electrons settled in a metallic state, which is probably not their lowest, so there are no values.", "The remaining notes are on the crystal's structure and ground state.", "The crystal's relaxation began in space group P2_1/c with 20 atoms in the primitive cell, and ended within 0.03 Å of the higher symmetry of space group C2/m.", "The lowest calculated mixture of competing phases rests on the fitted energy of W, with which that metal's compounds are usually off by 0.1 eV for each of its atoms, and seldom by over 0.3. Alloys and other metal-rich compounds of W are left out in r²SCAN+U, and one of them might lower the mixture."]}, "run_times": {"this_calculation": ["r²SCAN single point (40 atoms, 36 k-points, spin-polarised, light settings): 80 s on 16 vCPUs (AMD EPYC)."]}}